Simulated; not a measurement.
{"step": "C2H6* → 2 CH3*", "face": "β-Mo₂N(001)", "about": "Part of a network of reactions for the thermal atomic layer deposition of Mo2N on itself. The slab was cut from the crystal at rev-vdW-DF2's lattice (a = 4.244, c = 7.987 Å), and is 10.3 Å thick, with its lowest 67% of atoms held and Mo and N outermost. In rev-vdW-DF2 it had the lowest surface energy of 12 endings with the film's own formula, of 8 low-index faces that aren't polar, each in its smallest cell. In rev-vdW-DF2's tests of this slab with Cl, CO and an adatom, a finer k-mesh than the energies' moved an energy of adsorption by up to 0.03 eV (1.3%), a wider cell (where the site was the same) by 0.01 eV (0.4%), and more held layers by 0.01 eV (0.6%), where the percentages are of those energies' mean size. In rev-vdW-DF2 3.5% of the bulk crystal's phonon modes are imaginary, down to 125i cm⁻¹, so it may distort, though this slab didn't. By that functional's static energies this ending would take up more N wherever the film is stable, so a lone fragment here binds to a face that would probably be partly covered. Vibrations are taken on a rigid slab, so by the reduced mass the stretch of a bond to one of its N, other than H's, can be a quarter or more too low. The film is taken to be this form of the crystal, though it may grow in another, or be amorphous.", "method": "Plane-wave PAW DFT in our DFT code. rev-vdW-DF2 made the structures and vibrations, from starts that learned potentials proposed, and r²SCAN+rVV10, optB88-vdW and RPBE are single points on those structures. optB88-vdW is close kin to rev-vdW-DF2, so their agreement shows little, and RPBE has no dispersion, so it binds large fragments too weakly. A star marks what is adsorbed. Each fragment is alone in its cell on a clean face, where a film that grows is crowded and rough. Energies are electronic, with no zero-point energy unless they say so. The slab is Mo72N36, with its lowest 72 atoms held, in a cell of 1.08 nm² by 27.5 Å, with a dipole correction. Its k-mesh is 2×2 shifted for structures and 3×3 shifted for energies, which are extrapolated from a Gaussian smearing of 0.2 eV. Each energy had a search for lower electronic states. rev-vdW-DF2's also tested for a magnet, and the other methods have spin only where it found one. Wavenumbers are with the slab held still, so by the reduced mass the stretch of a bond to one of its atoms is too low, by up to about half where that atom is much the lighter. Reactants and products are each at their lowest found, and apart, from runs that aren't among those timed here. Free molecules and solids were relaxed in rev-vdW-DF2 too, in cells and meshes of their own, and each method has one cutoff for them and the slab. Atoms count as bonded within 1.22 times the sum of their covalent radii plus 0.1 Å, and hollows of different stacking aren't told apart.", "search": "The learned potential PET-MAD began 36 scans and 80 guesses with the bonds half made, and refined the lowest, which it also tried at 24 other places. Another learned potential climbed from 32 copies of the lowest tops. DFT tried 3 of the lowest paths, and a lower one may exist. Moves between sites and conformers are taken to be faster than the step. One calculator jumped between all these structures, which is the likely cause of any warning on its trajectory's energy.", "known_errors": ["Against 15 barriers of small molecules on Ru, Rh, Ir and NiAl, derived from measurements (three are those of functionals that match molecular beams, one of them RPBE), the mean absolute error was 0.41 eV (46% of the mean size) in rev-vdW-DF2, 0.50 (55%) in r²SCAN+rVV10, 0.35 (39%) in optB88-vdW and 0.16 (18%) in RPBE. On average rev-vdW-DF2 put the 7 from the gas 0.56 eV (77%) too low, the 5 splittings on the surface 0.29 eV (31%) too low and the 3 recombinations 0.28 eV (22%) too high. In rev-vdW-DF2, 29 differences between them of over 0.2 eV (0.87 on average) were 58% off, and 86% had the right sign. So rev-vdW-DF2 missed our pass mark (0.2 eV and 25%, with differences under 50% off and 85% right in sign). RPBE met it. Trends between faces are barely tested. No measured case had a halogen, a precursor or a large ligand, or was on Mo or a silicide.", "A random 162 steps were searched again on PET-MAD alone, about three times as hard and from another seed. In rev-vdW-DF2 its top was over 0.1 eV lower (about 14% of a typical barrier) in 24, and that much higher in 11. Only 10 of the lower ones were converged saddles that lead to the products, and those were at most 0.5 eV lower.", "As a test of the program alone, VASP made r²SCAN+rVV10 single points on the same structures for 1099 steps of smaller fragments without spin. Its barriers differed from our DFT code's by a mean 0.004 eV (0.6% of their mean size), and by at most 0.03."], "outcome": "The top is a saddle that was converged on DFT's forces, with a negative curvature along its mode. DFT relaxations from its two sides gave the structures before and after it. Those could stop at 0.05 eV/Å, so either may be a shelf and no true minimum.", "top_above_the_reactants_eV": {"rev-vdW-DF2": 2.34, "r²SCAN+rVV10": 2.44, "optB88-vdW": 2.39, "RPBE": 2.66, "range": "0.32 eV, 13% of their mean size (0.10 eV without RPBE)"}, "top_above_the_free_molecule_eV": {"rev-vdW-DF2": 2.01, "r²SCAN+rVV10": 2.01, "optB88-vdW": 2.01, "RPBE": 2.9, "range": "0.89 eV, 40% of their mean size (0.00 eV without RPBE)", "signs": "agree"}, "reaction_energy_eV": {"rev-vdW-DF2": 0.0, "r²SCAN+rVV10": -0.08, "optB88-vdW": 0.05, "RPBE": 0.38, "range": "0.46 eV, 361% of their mean size (0.13 eV without RPBE)", "signs": "differ"}, "rates": {"about": "By transition-state theory, at kT/h over the highest in free energy of the top and the two sides, with no tunnelling, diffusion or count of equivalent paths. Where two fragments meet, a constant is per site, and is to be multiplied by both coverages. The adsorbate's atoms vibrate harmonically on a rigid slab, with imaginary modes and those under 50 cm⁻¹ raised to that, which understates the entropy of what is loosely bound.", "°C": [200, 300, 400], "forward": {"rev-vdW-DF2_zero_point_change_to_the_top_eV": -0.2, "rev-vdW-DF2_prefactor_over_the_top_at_300_°C_per_s": "4.6e+11", "log10_rate_constant_per_s": {"rev-vdW-DF2": [-11.2, -7.2, -4.3], "r²SCAN+rVV10": [-12.3, -8.1, -5.1], "optB88-vdW": [-11.7, -7.6, -4.6], "RPBE": [-14.6, -9.9, -6.7], "range": [3.4, 2.7, 2.4], "range_without_RPBE": [1.1, 0.9, 0.8]}}, "backward": {"rev-vdW-DF2_zero_point_change_to_the_top_eV": -0.03, "rev-vdW-DF2_prefactor_over_the_top_at_300_°C_per_s": "6.4e+12", "log10_rate_constant_per_s": {"rev-vdW-DF2": [-11.9, -7.5, -4.5], "r²SCAN+rVV10": [-13.8, -9.1, -5.8], "optB88-vdW": [-11.8, -7.5, -4.5], "RPBE": [-11.2, -7.0, -4.0], "range": [2.6, 2.1, 1.8], "range_without_RPBE": [2.0, 1.6, 1.3]}}, "from_the_gas": {"about": "Of an ideal gas that is trapped at every collision, and then either leaves or takes this step, on 15 sites a nm².", "collisions_per_site_and_s_at_10_Pa": [15000.0, 13000.0, 12000.0], "log10_chance_per_collision": {"rev-vdW-DF2": [-22.8, -19.2, -16.6], "r²SCAN+rVV10": [-22.7, -19.2, -16.6], "optB88-vdW": [-22.7, -19.1, -16.6], "RPBE": [-32.3, -27.0, -23.3], "range": [9.6, 7.9, 6.7], "range_without_RPBE": [0.1, 0.1, 0.0]}}}, "in_rev-vdW-DF2": {"apart": {"C2H6*": "no bond to the slab", "CH3*": "C to 2 Mo; H to 1 Mo"}, "along_the_path": {"before": {"eV_against_the_top_on_the_structures_mesh": -2.35, "parting_C1–C5_Å": 1.52, "bonded": "no bond to the slab"}, "top": {"eV_against_the_top_on_the_structures_mesh": 0.0, "parting_C1–C5_Å": 2.25, "bonded": "C to 1 Mo (×2); H to 1 Mo"}, "after": {"eV_against_the_top_on_the_structures_mesh": -2.28, "parting_C1–C5_Å": 3.44, "bonded": "C to 1 Mo (×2)"}}, "at_the_top": {"bonds_to_the_slab_Å": {"C1–Mo(s)": [2.21], "H3–Mo(s)": [1.89], "C5–Mo(s)": [2.54]}, "own_bonds_Å": {"C1–H2": 1.1, "C1–H3": 1.25, "C1–H4": 1.1, "C5–H6": 1.09, "C5–H7": 1.09, "C5–H8": 1.08}, "bader_charge_e": -0.47, "bader_charges_e": {"C1": -0.29, "H2": 0.03, "H3": -0.08, "H4": 0.03, "C5": -0.27, "H6": 0.03, "H7": 0.04, "H8": 0.04}, "work_function_eV": {"clean": 4.15, "with_it": 4.0}, "d_band_centre_of_the_bonded_atoms_when_clean_eV": -0.3, "largest_move_of_a_slab_atom_Å": 0.15, "wavenumbers_cm-1": "695i 102 140 170 239 285 373 419 582 629 651 715 839 1166 1270 1314 1365 1451 1596 2929 2984 3058 3081 3144", "structure_Å": "C1 0.00 0.00 2.05; H2 0.84 0.38 2.65; H3 -0.44 1.02 1.47; H4 -0.86 -0.21 2.69; C5 0.48 -2.20 2.11; H6 0.65 -2.80 3.01; H7 -0.55 -2.22 1.73; H8 1.35 -1.81 1.58; Mo(s) 0.00 0.16 -0.15; Mo(s) 0.09 -2.89 -0.30"}}, "notes": ["In RPBE the reactant lies above the free molecule at this structure, so that method's rates here mean little.", "No barrier was sought between the gas and its adsorbed state."], "run_times": ["a search for a fragment's poses with the learned potential PET-MAD (116 atoms): 176 s on 16 vCPUs (AMD EPYC).", "a search for a step's saddles with the learned potential PET-MAD (116 atoms): 2,843 s on 16 vCPUs (Intel Xeon).", "rev-vdW-DF2 search for a saddle and its ends in our DFT code, with the learned potential PET-MAD choosing the steps, 3 runs (116 atoms): 1,063 to 14,308 s each on 16 vCPUs (Intel Xeon).", "rev-vdW-DF2 relaxation of a slab in our DFT code (108 atoms): 56 s on 16 vCPUs (AMD EPYC).", "rev-vdW-DF2 single point on a slab in our DFT code, with a search for lower electronic states, 3 runs (108 to 116 atoms): 31 to 1,487 s each on 16 vCPUs (AMD EPYC, Intel Xeon).", "r²SCAN+rVV10 single point on a slab in our DFT code, with a search for lower electronic states, 2 runs (108 to 116 atoms): 227 to 271 s each on 16 vCPUs (AMD EPYC).", "optB88-vdW single point on a slab in our DFT code, with a search for lower electronic states, 2 runs (108 to 116 atoms): 95 to 121 s each on 16 vCPUs (AMD EPYC, Intel Xeon).", "RPBE single point on a slab in our DFT code, with a search for lower electronic states, 2 runs (108 to 116 atoms): 80 to 122 s each on 16 vCPUs (AMD EPYC, Intel Xeon).", "searches for saddles and their ends with a learned potential, and not DFT (116 atoms): 26 s on one shared H100.", "rev-vdW-DF2 relaxation of a held top in our DFT code, with the learned potential PET-MAD choosing the steps (116 atoms): 269 s on 16 vCPUs (Intel Xeon).", "rev-vdW-DF2 force constants of an adsorbate by finite differences in our DFT code, 2 runs (116 atoms): 700 to 784 s each on 16 vCPUs (AMD EPYC, Intel Xeon)."]}